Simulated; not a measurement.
{"formula": "ScZrRhIr", "space_group": "F-43m", "property": "orbital make-up of the electronic states", "method": {"name": "r²SCAN, with Löwdin's projections of the states", "program": "our DFT code", "known_error": "In our tests on 61 crystals, our DFT code and VASP agreed within 0.05 eV on a centre and 1 point on a share nine times in ten, but another choice of orbitals often changes a share by 10 to 60% of itself, and typically moves a centre by 0.1 eV, or by 0.3 for an early metal's d and 0.7 for a metal's p."}, "notes": ["Our DFT code projects the states on free atoms' orbitals, made orthogonal by Löwdin's method, and our own script averages over energy, so counts and shares are approximate.", "A shell's centre is the mean energy of the middle 80% of its filled states, over all its element's atoms, and its marks are the means around their 10% and 90% points. Its count includes its share of the bonds, so a formally empty shell has one too.", "Energies are from the Fermi level, and states are counted down to −12 eV, or −17 for Sc 3d and Zr 4d. A shell may have gaps between its marks, so its centre is a mean and needn't be a level. Weight in a distant band can pull a mark far out, and the centre too.", "Densities of states are of both spins, and are converged to about 5%, except beside narrow peaks and in dips. Those at the Fermi level are averaged over about 0.1 eV, so beside a steep edge they take in its tail.", "The rest of the states lies in shells that aren't named, such as most elements' outer s, or in no orbital, as between the atoms. Most metals' empty p shells aren't projected on, so their neighbours' counts and shares take in part of that weight.", "The d shell of Sc is wide enough to take in part of the neighbours' states, so its weight in the filled states and at the Fermi level can be too high.", "These states are calculated without spin–orbit coupling, which would split Ir 5d."], "structure": {"cell": {"a": 6.506}, "sites": [["Sc", "4a", 0, 0, 0], ["Zr", "4b", 0.5, 0.5, 0.5], ["Rh", "4c", 0.25, 0.25, 0.25], ["Ir", "4d", 0.75, 0.75, 0.75]], "relaxed_in": "r²SCAN", "starting_structure": "a calculated one from the Alexandria database"}, "values": {"filled_shells": {"Sc 3d": {"electrons_per_atom": 1.8, "centre_eV": -3.08, "lower_mark_eV": -4.9, "upper_mark_eV": -0.9}, "Zr 4d": {"electrons_per_atom": 2.9, "centre_eV": -3.33, "lower_mark_eV": -5.0, "upper_mark_eV": -0.9}, "Rh 4d": {"electrons_per_atom": 8.4, "centre_eV": -3.07, "lower_mark_eV": -4.6, "upper_mark_eV": -1.6}, "Ir 5d": {"electrons_per_atom": 8.0, "centre_eV": -3.46, "lower_mark_eV": -4.7, "upper_mark_eV": -2.0}}, "states_at_the_fermi_level_per_eV_per_atom": 0.62, "mean_states_per_eV_per_atom_in_ranges_from_the_fermi_level": {"−1.5 to 0 eV": 0.38, "−0.3 to 0 eV": 0.64, "0 to 0.3 eV": 0.67, "0 to 1.5 eV": 1.02}, "shares_at_the_fermi_level_percent": {"Rh 4d": 30, "Zr 4d": 24, "Ir 5d": 17, "Sc 3d": 13, "the rest": 16}, "states_at_the_fermi_level_per_eV_per_atom_of_its_element": {"Sc 3d": 0.33, "Zr 4d": 0.6, "Rh 4d": 0.75, "Ir 5d": 0.42}}, "ground_state": {"method": "r²SCAN", "program": "our DFT code", "energy_above_hull_meV_per_atom": 34, "magnetic_order": "none"}, "notes_on_the_results": {"notes": ["Within 1.5 eV of the Fermi level the density of states, per eV and atom and averaged over about 0.1 eV, is highest (1.41) at +1.35 eV. Within 1.5 eV of the Fermi level it is lowest (0.18) at −0.70 eV."]}, "run_times": {"this_property": ["Our DFT code, r²SCAN single point with density of states (4 atoms, 10×10×10 k-mesh, 18×18×18 k-mesh for the density of states): 23 s on 4 vCPUs (AMD EPYC)."]}}